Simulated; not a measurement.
{"formula": "FeCo", "space_group": "C2/m", "property": "plasma frequency and Fermi velocity", "method": {"name": "r²SCAN", "program": "The DFT code and BoltzTraP2 26.3.1", "known_error": "In our tests on 28 metals, its plasma frequencies missed the measured ones by 13% in the median and were mostly too high, most of all in the magnets Fe and FeSn, at 1.7 and 2.6 times the measured."}, "notes": ["BoltzTraP2 interpolated the bands from 852 irreducible k-points. The sums over the Fermi surface are at 300 K, without spin–orbit coupling. The plasma frequency is Drude's, unscreened. All electrons are taken to have one mean free path λ, which isn't calculated. Correlations that make electrons heavier are left out.", "These are the figures of the magnetic order that is given, and can change much with that order.", "The remaining notes are on the crystal's structure and ground state.", "r²SCAN puts the magnetic metals Cr, Fe and Co too low in energy beside many of their compounds, so one that has been made can seem unstable, most of all where that element is among its competing phases.", "r²SCAN can give a metal moments that are too large, or that the real one lacks, and can choose the wrong order."], "values": {"plasma_frequency_eV": 6.96, "rms_fermi_velocity_1e5_m_per_s": 6.58, "resistivity_times_mean_free_path_1e-16_ohm_m2": 8.37, "lowest_plasma_frequency_eV": 6.88, "highest_plasma_frequency_eV": 7.11, "resistivity_times_mean_free_path_along_best_axis_1e-16_ohm_m2": 7.91, "resistivity_times_mean_free_path_along_worst_axis_1e-16_ohm_m2": 8.73, "spin_polarisation_of_current_percent": 64}, "structure": {"cell": {"a": 8.501, "b": 4.003, "c": 4.899, "beta": 125.07}, "sites": [["Fe", "2a", 0, 0, 0], ["Fe", "4i", 0.3373, 0, 0.1717], ["Co", "2c", 0, 0, 0.5], ["Co", "4i", 0.333, 0, 0.6674]], "relaxed_in": "r²SCAN", "starting_structure": "a calculated one from the Alexandria database"}, "ground_state": {"method": "r²SCAN", "program": "dft", "energy_above_hull_meV_per_atom": 71, "magnetic_order": "ferromagnetic"}, "notes_on_the_results": {"notes": ["The plasma frequency is 7.11 eV at 3° from a, 6.90 at 3° from the normal to the ab plane and 6.88 along b, with a root mean square of 6.96.", "The resistivity times λ is 7.91 × 10⁻¹⁶ Ω m² along a, 8.51 along b and 8.73 normal to the ab plane, with a harmonic mean of 8.37.", "The mean plasma frequency is 6.30 eV for the majority spin and 2.97 eV for the minority spin, which add in squares. In these sums the two spins have 0.13 and 0.36 states per eV and atom, with root-mean-square velocities of 11.6 and 3.27 × 10⁵ m/s. With one relaxation time, the current's spin polarisation is 64%, in favour of the majority spin.", "The remaining notes are on the crystal's structure and ground state.", "The crystal lies 71 meV per atom above another structure of this formula, a measured one (COD 9004229) in space group Pm-3m."]}, "run_times": {"this_property": ["r²SCAN single point with band energies, 4 runs (6 atoms, 1,280 k-points, spin-polarised): from 30 s (bands at 426 k-points) to 44 s (bands at 320 k-points) on 16 vCPUs (Intel Xeon), summing to 2.4 min.", "BoltzTraP2, band interpolation and Boltzmann transport, 2 runs (6 atoms, 8 bands): 13 s (852 irreducible k-points) and 14 s (320 irreducible k-points) on 4 vCPUs (AMD EPYC).", "Together these used 41 vCPU-minutes."]}}